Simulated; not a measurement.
{"title": "The resistivity that dilute B adds to CoSi2", "method": "Plane-wave PAW DFT in our DFT code, at 570 eV with a Fermi–Dirac smearing of 0.1 eV. In a small cell of 81 sites, r²SCAN relaxed each defect from one or more shaken starts with no symmetry, and the lowest end was searched for lower electronic and magnetic states in each functional but LAK, which is run without spin, and only where r²SCAN finds no moment. A moment that gains under 0.01 eV is dropped. That form, and up to two within 0.2 eV of it, were then relaxed with their symmetry held in a large cell of 192 sites at the crystal's own lattice, which chose between them. The resistivity is that of a lone defect in the infinite metal, to all orders in the large cell's self-consistent potential (on 3×3×3 k-points), and is averaged over its equivalent sites and orientations. One at.% is one defect for each 100 of the crystal's atoms. Between the sites, a separate search in that small cell began from the host's own relaxed interstitials, with the guest in the place of a neighbouring host atom. Up to five of its lowest new ends were further starts, and were ranked in the large cell too. One is taken if it's lower by about 0.02 eV or more. Another start between the sites, which was ranked likewise, was the lowest form of a wider search of ours, in which learned potentials proposed forms and VASP relaxed them. PBEsol, RPBE and LAK take the same structure, scaled to their own volume of the crystal. It's the cold, dilute limit, with no phonons, clusters or Kondo effect, and with no spin–orbit coupling unless that is named.", "our tests": "In our r²SCAN tests on about ten symmetric defects in six good metals, a denser mesh or a smearing of 0.04 eV changed the resistivity by at most 2%, and a cell of half the size by at most 4% (or 5% for one very weak scatterer). On 28 impurities' places, about twice as many fresh starts of the same kinds found nothing lower by more than about 0.01 eV, but other kinds of start often did. The functionals' spread is no bound on the error. Every guest between the sites also had a separate search, which began with it in a host atom's place. That found a lower form for about one in twelve, all in compounds, and their records give that form or tell of it. About half of all the guests between the sites also had a wider search in VASP, which led to a form lower than ours for about 4% of them, so some of the rest probably have one too. Where H, B, C, N, O, F, P, S, Cl or Ar stands for a host atom, it was also searched from farther off that site. That found a lower form or pair at about one site in five, as their records say. Other guests had that search only in a few roomy hosts. About 600 of the searched sites also had a wider search in VASP, which led to a still lower form or pair at about 4% of them, so some of the rest probably have one too.", "lab check": "This method passed its lab check on elemental metals. The main method differed from the measured residual resistivities of 67 solutes and vacancies, in 12 elemental metals, by 30% on average, where our limit for passing is 35%. The 6 vacancies were off by a factor of 1.6 on average (5 too high), and the 12 solutes in cobalt by a factor of 1.6 on average (11 too low). The worst was a magnetic solute, too low by a factor of 4.9 in r²SCAN, but within a quarter in three other functionals. The main method differed from 6 less certain values, among them Ru's only two, by a factor of 2.3 on average. We found no measurement for Rh, Ir or a compound.", "host": {"formula": "CoSi2", "structure": "fluorite", "space group": "Fm-3m (225)", "a, b and c in r²SCAN, Å": [5.316, 5.316, 5.316]}, "defects": [{"defect": "B as an extra atom that has pushed Co off its site", "the added resistivity in the dilute limit, in µΩ·cm per at.%, as a mean over directions": {"r²SCAN": 16.5, "PBEsol": 17.0, "RPBE": 17.3, "LAK": 16.1}, "the methods' range, as % of their mean": 7, "that resistivity from the small cell, in r²SCAN": {"relaxed": 16.9}, "the relaxed defect, in r²SCAN": {"nearest atoms' distances from it, Å (and those of their sites in the perfect crystal)": ["1 Si at 2.19 (2.35)", "1 Si at 2.24 (2.25)", "3 Si at 2.28 (2.29)", "3 Si at 2.32 (2.32)"], "largest move of a host atom, Å": 3.7, "its distance from the nearest site, which is Co's, Å": 0.05, "host atoms that moved over 1 Å": ["Co by 3.70 Å, to 0.09 Å from the nearest site, which is Co's", "Co by 2.66 Å, to 2.30 Å from the nearest site, which is Si's"], "swelling of the crystal at a fixed number of sites, Å³, from the stress": -1.9, "Bader charge, e": -1.61, "host atoms' median Bader charges, e": {"Co": -1.15, "Si": 0.58}}, "search": {"starts": 6, "of which ended in this form": 1, "next lowest ends, in r²SCAN": [{"eV higher, in the large cell": 0.62, "nearest atoms": {"Si": 8, "Co": 1}, "shortest distance, Å": 2.26}, {"eV higher, in the large cell": 1.61, "nearest atoms": {"Si": 4, "Co": 3}, "shortest distance, Å": 1.87}]}, "doubts": ["Some of these results are doubtful; see the notes after them."], "notes_on_the_results": {"doubts": ["A host atom has moved 3.70 Å from its site, so the method is less reliable for it.", "The structure shown doesn't reach the pushed Co, which lies in a hole 4.66 Å from the guest, at -2.69 -2.69 -2.69. The two moves of Co that are listed amount to that one.", "In r²SCAN the pair of the guest and the pushed atom is hardly bound, if at all, as its energy is +0.01 eV against two separate defects, B on the Co site and an extra Co atom."]}}, {"defect": "B on the Co site", "the added resistivity in the dilute limit, in µΩ·cm per at.%, as a mean over directions": {"r²SCAN": 8.51, "PBEsol": 8.55, "RPBE": 8.73, "LAK": 8.63}, "the methods' range, as % of their mean": 3, "that resistivity from the small cell, in r²SCAN": {"relaxed": 8.32, "with the host's atoms left on their sites": 8.13}, "the relaxed defect, in r²SCAN": {"nearest atoms' distances from it, Å (and those of their sites in the perfect crystal)": ["8 Si at 2.29 (2.30)"], "largest move of a host atom, Å": 0.06, "swelling of the crystal at a fixed number of sites, Å³, from the stress": -4.5, "Bader charge, e": -1.55, "host atoms' median Bader charges, e": {"Co": -1.15, "Si": 0.58}}, "search": {"starts": 6, "of which ended in this form": 6}}, {"defect": "B on the Si site", "the added resistivity in the dilute limit, in µΩ·cm per at.%, as a mean over directions": {"r²SCAN": 20.3, "PBEsol": 20.0, "RPBE": 20.4, "LAK": 20.8}, "the methods' range, as % of their mean": 4, "that resistivity from the small cell, in r²SCAN": {"relaxed": 20.1, "with the host's atoms left on their sites": 6.85}, "the relaxed defect, in r²SCAN": {"nearest atoms' distances from it, Å (and those of their sites in the perfect crystal)": ["1 Co at 1.98 (1.80)", "3 Co at 2.11 (2.52)", "3 Si at 2.33 (2.40)"], "largest move of a host atom, Å": 0.45, "distance from the site's middle, Å": 0.51, "swelling of the crystal at a fixed number of sites, Å³, from the stress": -6.2, "Bader charge, e": -0.28, "host atoms' median Bader charges, e": {"Co": -1.15, "Si": 0.58}}, "search": {"starts": 6, "of which ended in this form": 2, "next lowest ends, in r²SCAN": [{"eV higher, in the large cell": 0.12, "nearest atoms": {"Co": 4, "Si": 3}, "shortest distance, Å": 2.02}, {"eV higher, in the large cell": 0.19, "nearest atoms": {"Co": 4, "Si": 3}, "shortest distance, Å": 2.07}]}}], "where it sits": {"about": "Each place's energy over the lowest one's, in eV, with any host atom that it replaces returned to the crystal. Vibrations are left out, and this doesn't say how much dissolves. The energies depend on the host's chemical potentials, and are given at the two outer bounds, where one of its own point defects costs nothing. A compound that forms a second phase first can stop an eV or more short of either. A functional is left out if those defects lack it, or if in it they would form by themselves. A place that is lowest at both bounds is lowest at any composition, and otherwise these don't settle it.", "at the bound that is rich in Co": {"as an extra atom that has pushed Co off its site": {"r²SCAN": 0.01, "PBEsol": 0.01, "RPBE": 0.0}, "on the Co site": {"r²SCAN": 0.0, "PBEsol": 0.0, "RPBE": 0.0}, "on the Si site": {"r²SCAN": 0.8, "PBEsol": 0.89, "RPBE": 0.51}}, "at the bound that is rich in Si": {"as an extra atom that has pushed Co off its site": {"r²SCAN": 0.95, "PBEsol": 0.87, "RPBE": 0.91}, "on the Co site": {"r²SCAN": 0.0, "PBEsol": 0.0, "RPBE": 0.0}, "on the Si site": {"r²SCAN": 2.21, "PBEsol": 2.17, "RPBE": 1.87}}, "halfway between those": {"as an extra atom that has pushed Co off its site": {"r²SCAN": 0.48, "PBEsol": 0.44, "RPBE": 0.46}, "on the Co site": {"r²SCAN": 0.0, "PBEsol": 0.0, "RPBE": 0.0}, "on the Si site": {"r²SCAN": 1.51, "PBEsol": 1.53, "RPBE": 1.19}}}, "series": ["The resistivity of B between the sites in conductors for wiring", "The resistivity of foreign atoms between the sites of CoSi2", "The resistivity of B in place of an atom in conductors for wiring", "The resistivity of foreign atoms on the Co site of CoSi2", "The resistivity of foreign atoms on the Si site of CoSi2"], "structures, in r²SCAN": {"crystal": {"primitive vectors, Å": [[0.0, 2.658, 2.658], [2.658, 0.0, 2.658], [2.658, 2.658, 0.0]], "atoms, Å": ["Co 0 0 0", "Si 1.329 1.329 1.329", "Si 3.987 3.987 3.987"], "supercell, in primitive vectors": [[4, 0, 0], [0, 4, 0], [0, 0, 4]]}, "B as an extra atom that has pushed Co off its site": {"place in the crystal, Å": [-2.63, -2.63, -5.288], "nearest atoms, from there": ["B 0 0 0", "Si -1.263 -1.263 -1.263", "Si 1.294 1.294 1.294", "Si 1.295 1.295 -1.35", "Si 1.295 -1.35 1.295", "Si -1.35 1.295 1.295", "Si 1.298 -1.361 -1.361", "Si -1.361 1.298 -1.361", "Si -1.361 -1.361 1.298", "Co -0.03 2.59 2.59", "Co 2.59 -0.03 2.59", "Co 2.59 2.59 -0.03", "Co -2.649 2.588 -0.036", "Co -2.649 -0.036 2.588", "Co 2.588 -2.649 -0.036", "Co 2.588 -0.036 -2.649", "Co -0.036 -2.649 2.588", "Co -0.036 2.588 -2.649", "Co -0.099 -2.643 -2.643", "Co -2.643 -0.099 -2.643", "Co -2.643 -2.643 -0.099", "Si 3.972 1.3 1.3", "Si 1.3 3.972 1.3", "Si 1.3 1.3 3.972"]}, "B on the Co site": {"place in the crystal, Å": [0.0, 0.0, 0.0], "nearest atoms, from there": ["B 0 0 0", "Si 1.32 1.32 1.32", "Si -1.32 -1.32 1.32", "Si -1.32 1.32 -1.32", "Si -1.32 1.32 1.32", "Si 1.32 -1.32 -1.32", "Si 1.32 -1.32 1.32", "Si 1.32 1.32 -1.32", "Si -1.32 -1.32 -1.32", "Co 2.619 2.619 0", "Co -2.619 -2.619 0", "Co 2.619 0 2.619", "Co 0 -2.619 2.619", "Co -2.619 0 -2.619", "Co 0 2.619 -2.619", "Co 0 2.619 2.619", "Co -2.619 0 2.619", "Co -2.619 2.619 0", "Co 0 -2.619 -2.619", "Co 2.619 0 -2.619", "Co 2.619 -2.619 0"]}, "B on the Si site": {"place in the crystal, Å": [1.329, 1.329, 1.329], "nearest atoms, from there": ["B 0.293 0.293 -0.293", "Co -1.112 -1.112 -1.005", "Co 1.005 -1.112 1.112", "Co -1.112 1.005 1.112", "Co 1.434 1.434 -1.434", "Si 0.053 2.6 -0.053", "Si 2.6 0.053 -0.053", "Si 0.053 0.053 -2.6", "Si -0.017 -0.017 2.798", "Si -2.798 -0.017 0.017", "Si -0.017 -2.798 0.017", "Si 2.596 0.002 2.598", "Si -2.598 0.002 -2.596", "Si 0.002 2.596 2.598", "Si -2.598 2.596 -0.002", "Si 0.002 -2.598 -2.596", "Si 2.596 -2.598 -0.002", "Si -2.644 -2.644 0.03", "Si -0.03 -2.644 2.644", "Si -2.644 -0.03 2.644", "Si 2.704 2.704 -0.031", "Si 0.031 2.704 -2.704", "Si 2.704 0.031 -2.704"]}}, "run_times": ["r²SCAN relaxation of the perfect crystal in our DFT code (3 atoms): 4 s on 8 vCPUs (AMD EPYC).", "r²SCAN relaxations from several starts, without symmetry, in our DFT code, 5 runs (81 to 82 atoms): 503 to 1,989 s each on 16 vCPUs (AMD EPYC, Intel Xeon).", "r²SCAN relaxation in our DFT code, 7 runs (192 to 193 atoms): 71 to 353 s each on 16 vCPUs (AMD EPYC, Intel Xeon, Intel Xeon 6975P-C).", "r²SCAN search for lower electronic states in our DFT code, 3 runs (81 to 82 atoms): 307 to 390 s each on 16 vCPUs (AMD EPYC, Intel Xeon).", "PBEsol stresses of the perfect crystal, for its volume, in our DFT code (3 atoms): 7 s on 8 vCPUs (AMD EPYC).", "PBEsol search for lower electronic states in our DFT code, 3 runs (81 to 82 atoms): 146 to 248 s each on 16 vCPUs (AMD EPYC, AMD EPYC 9755).", "RPBE stresses of the perfect crystal, for its volume, in our DFT code (3 atoms): 8 s on 8 vCPUs (AMD EPYC).", "RPBE search for lower electronic states in our DFT code, 3 runs (81 to 82 atoms): 127 to 220 s each on 16 vCPUs (AMD EPYC, Intel Xeon 6975P-C).", "r²SCAN residual resistivity in our DFT code, 8 runs (81 to 193 atoms): 46 to 314 s each on 16 vCPUs (AMD EPYC, Intel Xeon).", "PBEsol residual resistivity in our DFT code, 3 runs (192 to 193 atoms): 138 to 231 s each on 16 vCPUs (AMD EPYC, Intel Xeon).", "RPBE residual resistivity in our DFT code, 3 runs (192 to 193 atoms): 168 to 432 s each on 16 vCPUs (AMD EPYC, Intel Xeon Platinum 8488C).", "LAK stresses of the perfect crystal, for its volume, in our DFT code (3 atoms): 12 s on 8 vCPUs (AMD EPYC).", "LAK residual resistivity in our DFT code, 3 runs (192 to 193 atoms): 216 to 376 s each on 16 vCPUs (AMD EPYC, Intel Xeon).", "r²SCAN single point on the perfect supercell in our DFT code, 2 runs (81 to 192 atoms): 10 to 12 s each on 16 vCPUs (AMD EPYC).", "PBEsol single point on the perfect supercell in our DFT code (192 atoms): 10 s on 16 vCPUs (AMD EPYC).", "RPBE single point on the perfect supercell in our DFT code (192 atoms): 10 s on 16 vCPUs (AMD EPYC).", "r²SCAN stresses of the perfect crystal, for its volume, in our DFT code (3 atoms): 13 s on 8 vCPUs (AMD EPYC)."]}